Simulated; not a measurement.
{"formula": "MgCoSn2V3(PO4)6", "space_group": "P1", "property": "electric field gradients and quadrupole couplings", "method": {"name": "r²SCAN+U (U = 2.3 eV on Co and 1 eV on V)", "program": "dft", "known_error": "In our tests on 74 crystals, none a known magnet or with a U, 83 quadrupole couplings lay typically 10% from the measured ones, but small ones can be far off, and in four salts with nearly degenerate d orbitals Fe's Mössbauer splittings were mostly 1.6 to 3 times too large."}, "notes": ["The gradients are for atoms at rest. Vzz is the tensor's principal value of largest size. A coupling is the size of eQVzz/h, for the isotope's tabulated quadrupole moment Q (Stone, IAEA, INDC(NDS)-0833, 2021). A site's number counts its element's sites in the structure's order.", "Spin–orbit coupling is left out, which can move the gradients at and beside Sn. In our tests it moved some heavy elements' by next to nothing, and Bi's in Bi₂Se₃ by over half.", "The gradients are those of the magnetic state, whose order, uneven filling of the orbitals or slight distortion can give a site a gradient or an asymmetry that the structure's symmetry forbids. Where it makes a site's atoms differ, the largest is given. An NQR line leaves out the hyperfine field of that order, which would split it.", "The remaining notes are on the crystal's structure and ground state.", "In our tests on oxides, the gap in r²SCAN with a U missed measured ones by 0.5 eV on average, and was about as often too wide as too narrow.", "r²SCAN+U can choose the wrong magnetic order, or give one to a crystal that really has none."], "caution": "Some of these results are doubtful; see the notes after them.", "values": {"sites": {"Mg": {"Vzz_1e21_V_per_m2": -2.0, "asymmetry": 0.41, "isotope": "25Mg", "quadrupole_coupling_size_MHz": 9.61, "highest_NQR_line_MHz": 2.8}, "Co": {"Vzz_1e21_V_per_m2": 9.01, "asymmetry": 0.37, "isotope": "59Co", "quadrupole_coupling_size_MHz": 91.5, "highest_NQR_line_MHz": 19.3}, "Sn1": {"Vzz_1e21_V_per_m2": -6.6, "asymmetry": 0.98}, "Sn2": {"Vzz_1e21_V_per_m2": -21.4, "asymmetry": 0.12}, "V1": {"Vzz_1e21_V_per_m2": 5.84, "asymmetry": 0.19, "Vzz_axis": "towards a neighbouring O", "isotope": "51V", "quadrupole_coupling_size_MHz": 7.34, "highest_NQR_line_MHz": 1.57}, "V2": {"Vzz_1e21_V_per_m2": -8.21, "asymmetry": 0.45, "Vzz_axis": "at 80° to its shortest bond (to O)", "isotope": "51V", "quadrupole_coupling_size_MHz": 10.3, "highest_NQR_line_MHz": 2.17}, "V3": {"Vzz_1e21_V_per_m2": -6.67, "asymmetry": 0.32, "Vzz_axis": "at 88° to its shortest bond (to O)", "isotope": "51V", "quadrupole_coupling_size_MHz": 8.39, "highest_NQR_line_MHz": 1.78}, "P1": {"Vzz_1e21_V_per_m2": -3.52, "asymmetry": 0.88}, "P2": {"Vzz_1e21_V_per_m2": -1.95, "asymmetry": 0.29}, "P3": {"Vzz_1e21_V_per_m2": -1.5, "asymmetry": 0.91}, "P4": {"Vzz_1e21_V_per_m2": -1.58, "asymmetry": 0.3}, "P5": {"Vzz_1e21_V_per_m2": -2.89, "asymmetry": 0.69}, "P6": {"Vzz_1e21_V_per_m2": -4.18, "asymmetry": 0.37}, "O1": {"Vzz_1e21_V_per_m2": 9.37, "asymmetry": 0.06, "isotope": "17O", "quadrupole_coupling_size_MHz": 5.8, "highest_NQR_line_MHz": 1.74}, "O2": {"Vzz_1e21_V_per_m2": 9.67, "asymmetry": 0.13, "isotope": "17O", "quadrupole_coupling_size_MHz": 5.99, "highest_NQR_line_MHz": 1.79}, "O3": {"Vzz_1e21_V_per_m2": 9.89, "asymmetry": 0.38, "isotope": "17O", "quadrupole_coupling_size_MHz": 6.12, "highest_NQR_line_MHz": 1.79}, "O4": {"Vzz_1e21_V_per_m2": 8.69, "asymmetry": 0.81, "isotope": "17O", "quadrupole_coupling_size_MHz": 5.38, "highest_NQR_line_MHz": 1.47}, "O5": {"Vzz_1e21_V_per_m2": -8.48, "asymmetry": 0.87, "isotope": "17O", "quadrupole_coupling_size_MHz": 5.25, "highest_NQR_line_MHz": 1.42}, "O6": {"Vzz_1e21_V_per_m2": 9.28, "asymmetry": 0.09, "isotope": "17O", "quadrupole_coupling_size_MHz": 5.74, "highest_NQR_line_MHz": 1.72}, "O7": {"Vzz_1e21_V_per_m2": 8.85, "asymmetry": 0.24, "isotope": "17O", "quadrupole_coupling_size_MHz": 5.48, "highest_NQR_line_MHz": 1.63}, "O8": {"Vzz_1e21_V_per_m2": 8.38, "asymmetry": 0.34, "isotope": "17O", "quadrupole_coupling_size_MHz": 5.18, "highest_NQR_line_MHz": 1.52}, "O9": {"Vzz_1e21_V_per_m2": 8.44, "asymmetry": 0.79, "isotope": "17O", "quadrupole_coupling_size_MHz": 5.22, "highest_NQR_line_MHz": 1.43}, "O10": {"Vzz_1e21_V_per_m2": 10.4, "asymmetry": 0.31, "isotope": "17O", "quadrupole_coupling_size_MHz": 6.42, "highest_NQR_line_MHz": 1.89}, "O11": {"Vzz_1e21_V_per_m2": 9.45, "asymmetry": 0.29, "isotope": "17O", "quadrupole_coupling_size_MHz": 5.85, "highest_NQR_line_MHz": 1.73}, "O12": {"Vzz_1e21_V_per_m2": 9.54, "asymmetry": 0.22, "isotope": "17O", "quadrupole_coupling_size_MHz": 5.91, "highest_NQR_line_MHz": 1.75}, "O13": {"Vzz_1e21_V_per_m2": 9.24, "asymmetry": 0.81, "isotope": "17O", "quadrupole_coupling_size_MHz": 5.72, "highest_NQR_line_MHz": 1.56}, "O14": {"Vzz_1e21_V_per_m2": 8.58, "asymmetry": 0.47, "isotope": "17O", "quadrupole_coupling_size_MHz": 5.31, "highest_NQR_line_MHz": 1.53}, "O15": {"Vzz_1e21_V_per_m2": 9.47, "asymmetry": 0.06, "isotope": "17O", "quadrupole_coupling_size_MHz": 5.86, "highest_NQR_line_MHz": 1.76}, "O16": {"Vzz_1e21_V_per_m2": 9.19, "asymmetry": 0.1, "isotope": "17O", "quadrupole_coupling_size_MHz": 5.69, "highest_NQR_line_MHz": 1.7}, "O17": {"Vzz_1e21_V_per_m2": 9.23, "asymmetry": 0.74, "isotope": "17O", "quadrupole_coupling_size_MHz": 5.72, "highest_NQR_line_MHz": 1.58}, "O18": {"Vzz_1e21_V_per_m2": 9.99, "asymmetry": 0.08, "isotope": "17O", "quadrupole_coupling_size_MHz": 6.18, "highest_NQR_line_MHz": 1.85}, "O19": {"Vzz_1e21_V_per_m2": 9.05, "asymmetry": 0.4, "isotope": "17O", "quadrupole_coupling_size_MHz": 5.6, "highest_NQR_line_MHz": 1.63}, "O20": {"Vzz_1e21_V_per_m2": 8.85, "asymmetry": 0.68, "isotope": "17O", "quadrupole_coupling_size_MHz": 5.48, "highest_NQR_line_MHz": 1.53}, "O21": {"Vzz_1e21_V_per_m2": 9.42, "asymmetry": 0.22, "isotope": "17O", "quadrupole_coupling_size_MHz": 5.83, "highest_NQR_line_MHz": 1.73}, "O22": {"Vzz_1e21_V_per_m2": 8.37, "asymmetry": 0.52, "isotope": "17O", "quadrupole_coupling_size_MHz": 5.18, "highest_NQR_line_MHz": 1.48}, "O23": {"Vzz_1e21_V_per_m2": 9.42, "asymmetry": 0.21, "isotope": "17O", "quadrupole_coupling_size_MHz": 5.83, "highest_NQR_line_MHz": 1.73}, "O24": {"Vzz_1e21_V_per_m2": 9.13, "asymmetry": 0.38, "isotope": "17O", "quadrupole_coupling_size_MHz": 5.65, "highest_NQR_line_MHz": 1.65}}}, "structure": {"cell": {"a": 8.341, "b": 8.408, "c": 9.073, "alpha": 90.27, "beta": 117.14, "gamma": 119.06}, "sites": [["Mg", "1a", -0.0086, -0.0052, -0.0009], ["Co", "1a", 0.2963, 0.2732, 0.895], ["Sn", "1a", 0.4656, 0.915, 0.8126], ["Sn", "1a", 0.6131, 0.4263, 0.406], ["V", "1a", 0.2795, 0.7437, 0.3934], ["V", "1a", 0.8782, 0.0706, 0.2843], ["V", "1a", 0.9009, 0.5675, 0.8031], ["P", "1a", 0.0763, 0.4452, 0.5831], ["P", "1a", 0.0943, 0.3805, 0.0988], ["P", "1a", 0.3641, 0.9372, 0.0907], ["P", "1a", 0.364, 0.1545, 0.5827], ["P", "1a", 0.7859, 0.8723, 0.5934], ["P", "1a", 0.8086, 0.6665, 0.0946], ["O", "1a", 0.008, 0.6966, 0.2621], ["O", "1a", 0.175, 0.1399, 0.4255], ["O", "1a", 0.2058, 0.5079, 0.2809], ["O", "1a", 0.1983, 0.6511, 0.567], ["O", "1a", 0.219, 0.7835, 0.9103], ["O", "1a", 0.2358, 0.4192, 0.7272], ["O", "1a", 0.2565, 0.3878, 0.0623], ["O", "1a", 0.2941, 0.0776, 0.0767], ["O", "1a", 0.3466, 0.1222, 0.7443], ["O", "1a", 0.3536, 0.8484, 0.233], ["O", "1a", 0.3993, 1.0016, 0.5376], ["O", "1a", 0.5549, 0.7988, 0.5509], ["O", "1a", 0.565, 0.3542, 0.6275], ["O", "1a", 0.5904, 0.033, 0.1201], ["O", "1a", 0.6192, 0.4718, 0.0445], ["O", "1a", 0.7916, 0.836, 0.127], ["O", "1a", 0.8081, 0.6968, 0.6144], ["O", "1a", 0.8096, 0.93, 0.4454], ["O", "1a", 0.8721, 0.7114, 0.9537], ["O", "1a", 0.9078, 0.4417, 0.6211], ["O", "1a", 0.94, 0.4216, 0.9568], ["O", "1a", 0.9534, 0.1739, 0.0999], ["O", "1a", 0.9408, 0.3031, 0.4068], ["O", "1a", 0.9467, 0.0252, 0.7688]], "relaxed_in": "r²SCAN+U (U = 2.3 eV on Co and 1 eV on V)", "starting_structure": "a calculated one from the Materials Project"}, "ground_state": {"method": "r²SCAN+U", "program": "dft", "energy_above_hull_meV_per_atom": 60, "magnetic_order": "ferrimagnetic", "kind_of_order_is_decided_in_this_method": false}, "notes_on_the_results": {"notes": ["By Löwdin's projections, V1's d orbitals hold 3.06 electrons, and dxy + dx²−y² − (dxz + dyz)/2 − dz² is +0.58, with z along the axis of Vzz; V2's d orbitals hold 3.13 electrons, and dxy + dx²−y² − (dxz + dyz)/2 − dz² is −0.60, with z along the axis of Vzz; V3's d orbitals hold 3.16 electrons, and dxy + dx²−y² − (dxz + dyz)/2 − dz² is −0.61, with z along the axis of Vzz. These counts move charge from anions to cations, so they compare only between sites with like neighbours, and to about 0.03 electron. A positive imbalance makes Vzz more positive, but uneven p orbitals, which aren't counted, often outweigh it.", "Where the asymmetry is near 1, Vzz's sign and axis say little.", "The remaining notes are on the crystal's structure and ground state.", "The magnetic order is undecided, since the lowest states are too close to rank with confidence.", "The electrons with a U may settle in several states, and this is the lowest that a search found in this cell."]}, "run_times": {"this_property": ["r²SCAN+U single point with electric field gradients (37 atoms, 80 k-points, spin-polarised): 5.5 min on 16 vCPUs (Intel Xeon).", "r²SCAN+U single point (37 atoms, 80 k-points, spin-polarised): 4.2 min on 16 vCPUs (Intel Xeon).", "Together these used 2.6 vCPU-hours."]}}